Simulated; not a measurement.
{"formula": "CsRaPSe4", "space_group": "P2_1/m", "property": "relaxed structure and formation energy", "method": {"name": "r²SCAN+rVV10", "program": "dft", "known_error": "On compounds with a large volume per atom in our tests, it missed measured formation enthalpies by 0.06 eV per atom and volumes by 1.7% on average."}, "notes": ["DFT took every step of the relaxation. No distortion of lower symmetry was looked for, except any that an order of spins or orbitals brings, so the crystal may be unstable against one.", "The values with spin–orbit coupling rest on a further run, with no atom moved. All the others leave it out.", "The hull is built from a list of measured and predicted phases of these elements, in the same method. Most of those were relaxed by a learned potential and then loosely by DFT, which in a few left the potential's cell as it was.", "A label such as Se1 counts that element's sites, in the structure's order.", "The formation energy is relative to bcc Cs, bcc Ra, black P (measured enthalpies usually start from red P or else from white P, which lies higher) and trigonal Se.", "Our list of phases has no other structure of this formula, so none was compared.", "Nearly all the compounds of Ra from which the hull is built are copies of like elements' compounds, so a missing competing phase is likelier than usual.", "Radium has no stable isotope, so this crystal is radioactive.", "The gap in r²SCAN+rVV10 is typically 20 to 30% too narrow, by our tests."], "caution": "Some of these results are doubtful; see the notes after them.", "values": {"formation_energy_eV_per_atom": -1.23, "energy_above_hull_meV_per_atom": 0, "cohesive_energy_eV_per_atom": 3.63, "band_gap_eV": 1.8, "gap_is_direct": true, "least_direct_gap_eV": 1.8, "density_g_per_cm3": 4.96, "volume_Å3_per_atom": 33.74, "magnetic_order": "none", "formation_energy_with_spin_orbit_eV_per_atom": -1.229, "band_gap_with_spin_orbit_eV": 1.79, "least_direct_gap_with_spin_orbit_eV": 1.79, "dimensions_of_bonding": 3, "is_polar": false, "nearest_neighbours_Å": {"P–Se": 2.19, "Ra–Se": 3.33, "Cs–Se": 3.68}, "neighbours": {"Cs": "8 Se at 3.68 to 3.86 Å [2 more Se at 4.56 Å]", "Ra": "9 Se at 3.33 to 3.67 Å", "P": "4 Se (1 at 2.19, 2 at 2.20 and 1 at 2.25 Å)", "Se1": "1 P at 2.25 Å, 4 Ra (1 at 3.41, 1 at 3.59 and 2 at 3.67 Å) and 1 Cs at 3.86 Å", "Se2": "1 P at 2.19 Å, 1 Ra at 3.33 Å and 3 Cs (2 at 3.68 and 1 at 3.77 Å)", "Se3": "1 P at 2.20 Å, 2 Ra at 3.44 and 3.53 Å and 2 Cs at 3.70 and 3.73 Å"}, "shortest_distances_of_other_pairs_Å": {"Ra–P": 3.69, "Cs–P": 4.17}, "lowest_mixture_of_other_formulas": [{"formula": "Ra3P2Se8", "space_group": "P2_1/c", "share_of_atoms": 0.619, "formation_energy_eV_per_atom": -1.275, "structure_is_by_analogy": true}, {"formula": "Cs3PSe4", "space_group": "Pnma", "share_of_atoms": 0.381, "formation_energy_eV_per_atom": -1.103, "structure_is_from": "the Materials Project"}], "energy_above_that_mixture_meV_per_atom": -20}, "structure": {"cell": {"a": 6.929, "b": 7.202, "c": 10.021, "beta": 109.18}, "sites": [["Cs", "2e", 0.1708, 0.25, 0.4094], ["Ra", "2e", 0.2798, 0.25, 0.9673], ["P", "2e", 0.6639, 0.25, 0.7843], ["Se", "2e", 0.8178, 0.25, 0.0201], ["Se", "2e", 0.8828, 0.25, 0.6693], ["Se", "4f", 0.4696, 0.0007, 0.7341]], "relaxed_in": "r²SCAN+rVV10", "before_relaxation": {"source": "a guess, made by putting other elements into another crystal's structure, with its cell estimated from like compounds, by learned potentials and a fit to DFT's volumes", "space_group": "P2_1/m", "cell": {"a": 7.139, "b": 7.212, "c": 10.245, "beta": 107.35}, "sites": [["Cs", "2e", 0.2011, 0.25, 0.4268], ["Ra", "2e", 0.2724, 0.25, 0.9634], ["P", "2e", 0.6686, 0.25, 0.7901], ["Se", "2e", 0.8117, 0.25, 0.0171], ["Se", "2e", 0.8813, 0.25, 0.6739], ["Se", "4f", 0.4795, 0.0023, 0.7425]]}}, "notes_on_the_results": {"notes": ["Through its 9 Se, Ra shares faces with 2 Ra and 1 P, edges with 2 Ra and 3 P, and corners with 4 Ra. Through its 4 Se, P shares a face with 1 Ra, and edges with 3 Ra. That count leaves out Cs.", "Started from a learned potential's guess instead, DFT relaxes the crystal into another form, which isn't clearly lower.", "No moments survive from a start with parallel spins.", "The band gap is direct, at the zone-boundary point k = (0.5, 0, 0). Here k is in the reciprocal axes of the conventional cell."]}, "run_times": {"relaxation_and_ground_state": ["The learned potential PET-MAD, first guess at the structure, which DFT may not use (14 atoms): 20 s on 4 vCPUs (AMD EPYC).", "r²SCAN+rVV10 single point, 4 runs (14 atoms): from 17 s (90 k-points) to 53 s (24 k-points, spin-polarised) on 16 vCPUs, summing to 2.2 min.", "r²SCAN+rVV10 single point (14 atoms, 18 k-points): 41 s on 4 vCPUs (Intel Xeon).", "r²SCAN+rVV10 relaxation, 3 runs (14 atoms): from 63 s (24 k-points, 5 steps) to 2.3 min (24 k-points, 12 steps) on 16 vCPUs (Intel Xeon), summing to 4.5 min.", "r²SCAN+rVV10 single point with band energies, 2 runs (14 atoms, 24 k-points): 19 s (bands at 76 k-points) and 25 s (bands at 22 k-points) on 16 vCPUs.", "r²SCAN+rVV10 single point with band energies (14 atoms, 24 k-points, bands at 10 k-points): 53 s on 4 vCPUs (Intel Xeon).", "r²SCAN+rVV10+SOC single point with band energies (14 atoms, 18 k-points, bands at 10 k-points): 1.9 min on 16 vCPUs (Intel Xeon).", "Together these used 2.6 vCPU-hours."]}}